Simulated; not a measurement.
{"formula": "BaZn(CO3)F2", "space_group": "P6_3/m", "property": "elastic stiffness", "method": {"name": "r²SCAN, from the stresses under strains of about 1% with the atoms relaxed, at 0 K", "program": "dft", "known_error": "In our tests of r²SCAN on semiconductors and insulators without moments, the bulk modulus was typically 6% from the measured one (167 crystals), and the shear modulus 4%, mostly too high (57)."}, "notes": ["The constants are the independent ones, in Voigt's notation, with x along a and y in the plane of a and b.", "The first three moduli are a polycrystal's, as Hill's means of Reuss's and Voigt's bounds, and they give the sound speeds and the Debye temperature. The hydrostatic bulk modulus is a single crystal's, in the limit of zero pressure. The minimum conductivity is Cahill's estimate of what vibrations alone would carry in the same solid fully disordered, at high temperature, and isn't the crystal's.", "An elastically stable crystal can still have unstable vibrations.", "The remaining notes are on the crystal's structure and ground state.", "The gap in r²SCAN is typically 20 to 30% too narrow, by our tests."], "values": {"bulk_modulus_GPa": 70.2, "shear_modulus_GPa": 35.2, "young_modulus_GPa": 90.4, "poisson_ratio": 0.29, "elastically_stable": true, "elastic_constants_GPa": {"C11": 143, "C12": 69.8, "C13": 39.8, "C33": 83.1, "C44": 34.0}, "density_g_per_cm3": 4.99, "hydrostatic_bulk_modulus_GPa": 66.1, "bulk_modulus_bounds_GPa": [66.1, 74.3], "shear_modulus_bounds_GPa": [34.7, 35.6], "universal_anisotropy_index": 0.25, "bulk_over_shear_modulus": 2.0, "young_moduli_along_x_y_z_GPa": [103, 103, 68.2], "linear_compressibilities_along_x_y_z_per_TPa": [2.98, 2.98, 9.18], "longitudinal_sound_speed_km_per_s": 4.84, "transverse_sound_speed_km_per_s": 2.65, "mean_sound_speed_km_per_s": 2.96, "debye_temperature_K": 380, "minimum_lattice_thermal_conductivity_W_per_m_K": 1.0}, "structure": {"cell": {"a": 4.853, "c": 9.812}, "sites": [["Ba", "2b", 0, 0, 0], ["Zn", "2c", "1/3", "2/3", 0.25], ["C", "2d", "2/3", "1/3", 0.25], ["O", "6h", 0.3777, 0.1036, 0.25], ["F", "4f", "1/3", "2/3", 0.0456]], "relaxed_in": "r²SCAN", "starting_structure": "a measured one from the Crystallography Open Database"}, "ground_state": {"method": "r²SCAN", "program": "dft", "energy_above_hull_meV_per_atom": 0, "magnetic_order": "none"}, "run_times": {"this_property": ["r²SCAN relaxation in a fixed cell for the elastic constants, 5 runs (16 atoms, 108 k-points): from 5 s (1 step) to 19 s (4 steps) on 16 vCPUs (AMD EPYC), summing to 58 s."]}}